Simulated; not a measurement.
{"formula": "SrAg4Sb2", "space_group": "R-3m", "property": "Seebeck coefficient against doping and temperature", "of": {"carriers": "holes"}, "method": {"name": "Boltzmann equation at a constant relaxation time, on HSE06's bands with spin–orbit coupling, as our own script fitted them to its levels and r²SCAN's", "program": "The DFT code and BoltzTraP2 26.3.1", "known_error": "In our tests on five undoped semimetals at 300 K, it had the wrong sign in two, and missed the measured coefficients by 8 to 79 μV/K, while it gave another, Fe₂VAl, a false gap of about 1 eV. In later tests with the DFT code on ScAs and WSi₂, whose bands overlap by over 1 eV, it had the right signs, and missed their small coefficients by up to 7 μV/K. Our only test on a doped crystal whose bands overlap by over 0.1 eV in r²SCAN was Cu₃SbSe₄, which is really a semiconductor, and there it missed measured coefficients by up to 370 μV/K. Our checks add no k-points between the lines that a note describes, so a value can occasionally be off by several times what they show, above all where many bands cross near an edge, as in a supercell."}, "notes": ["Each mass is that of one parabolic band with as many holes and the same conductivity or Seebeck coefficient. Those are of the holes alone, and count the undoped crystal's own among them.", "The values without an axis are for grains of all orientations side by side.", "While one sign of carrier conducts, the coefficient depends on how the relaxation time changes with energy, and not on its length. The second set of values has scattering in proportion to the density of states, which in doped crystals missed measurements by more, nearly always falling short, and sometimes had the wrong sign. Among undoped semimetals it had the measured sign in CoSi, NbP, NbAs, TaAs and ScAs, but on r²SCAN's bands not in Fe₂VAl.", "Doping only moves the Fermi level in the static crystal's bands, which is crude at 10²¹ per cm³. Phonon drag and polarons are left out, and whether the crystal can be so doped or so heated isn't calculated."], "caution": "Some of these results are doubtful; see the notes after them.", "structure": {"cell": {"a": 4.747, "c": 25.348}, "sites": [["Sr", "3a", 0, 0, 0], ["Ag", "6c", 0, 0, 0.1431], ["Ag", "6c", 0, 0, 0.4359], ["Sb", "6c", 0, 0, 0.2548]], "relaxed_in": "r²SCAN", "starting_structure": "a measured one from the Crystallography Open Database"}, "values": {"net_doping_per_cm3": [1e+18, 1e+19, 1e+20, 1e+21], "seebeck_coefficient_microvolt_per_K": {"300 K": [-15, -15, -13, 12], "600 K": [-27, -27, -24, 18], "900 K": [-34, -34, -31, 21]}, "seebeck_coefficient_with_scattering_by_density_of_states_microvolt_per_K": {"300 K": [-4, -3, -2, 10], "600 K": [-1, -1, 2, 13], "900 K": [0, 0, 4, 11]}, "seebeck_coefficient_by_axis_microvolt_per_K": {"a": {"300 K": [-2, -1, 1, 12], "600 K": [-2, -2, 1, 22], "900 K": [-1, -1, 3, 30]}, "c": {"300 K": [-43, -43, -47, -2], "600 K": [-80, -81, -86, -53], "900 K": [-107, -108, -113, -94]}}, "conductivity_over_relaxation_time_1e18_per_ohm_m_s": {"300 K": [76, 75, 73, 72], "600 K": [78, 78, 75, 74], "900 K": [82, 81, 79, 76]}, "conductivity_over_relaxation_time_by_axis_1e18_per_ohm_m_s": {"a": {"300 K": [77, 77, 77, 100], "600 K": [80, 80, 80, 100], "900 K": [84, 84, 84, 110]}, "c": {"300 K": [73, 72, 63, 8.0], "600 K": [74, 73, 65, 11], "900 K": [76, 75, 68, 17]}}, "undoped_seebeck_coefficient_microvolt_per_K": {"300 K": -15, "600 K": -27, "900 K": -34}, "undoped_seebeck_coefficient_with_scattering_by_density_of_states_microvolt_per_K": {"300 K": -4, "600 K": -1, "900 K": 0}, "undoped_seebeck_coefficient_by_axis_microvolt_per_K": {"a": {"300 K": -2, "600 K": -2, "900 K": -1}, "c": {"300 K": -43, "600 K": -80, "900 K": -107}}, "undoped_conductivity_over_relaxation_time_1e18_per_ohm_m_s": {"300 K": 76, "600 K": 78, "900 K": 82}, "undoped_conductivity_over_relaxation_time_by_axis_1e18_per_ohm_m_s": {"a": {"300 K": 77, "600 K": 80, "900 K": 84}, "c": {"300 K": 73, "600 K": 74, "900 K": 76}}, "undoped_carriers_of_each_sign_per_cm3": {"300 K": 3.7e+20, "600 K": 4e+20, "900 K": 4.3e+20}, "fermi_level_below_the_valence_band_top_eV": {"300 K": [0.48, 0.48, 0.5, 0.76], "600 K": [0.48, 0.48, 0.51, 0.76], "900 K": [0.49, 0.49, 0.51, 0.76]}, "conductivity_mass_in_electron_masses": {"300 K": [0.32, 0.32, 0.33, 0.39], "600 K": [0.33, 0.33, 0.33, 0.4], "900 K": [0.34, 0.34, 0.34, 0.41]}, "seebeck_mass_in_electron_masses": {"300 K": [0.47, 0.48, 0.49, 0.45], "600 K": [0.47, 0.47, 0.48, 0.46], "900 K": [0.47, 0.47, 0.47, 0.49]}, "highest_power_factor_over_relaxation_time_1e10_W_per_m_K2_s": {"300 K": 1.0, "600 K": 2.4, "900 K": 3.5}, "doping_at_that_power_factor_per_cm3": {"300 K": 1e+21, "600 K": 1e+21, "900 K": 1e+21}, "seebeck_coefficient_at_that_power_factor_microvolt_per_K": {"300 K": 12, "600 K": 18, "900 K": 21}, "overlap_of_these_bands_eV": 0.72}, "ground_state": {"method": "r²SCAN", "program": "dft", "energy_above_hull_meV_per_atom": 14, "magnetic_order": "none"}, "notes_on_the_results": {"notes": ["The bands are r²SCAN's, corrected by a fit to HSE06's own levels at 47 k-points. Near the edges the fit misses a point that is left out of it by about 9 meV, on average.", "The bands have an overlap of 0.72 eV, against an overlap of 0.74 eV in r²SCAN with spin–orbit coupling. A narrow gap or an overlap can change much with the method, and these results with it. HSE06 was made self-consistent on a thin k-mesh, which can widen a narrow gap by about 0.05 eV.", "Within 0.3 eV of their top, the valence bands have maxima at a point near k = (0, 0, 0.38) (2 valleys). Here k is in the reciprocal axes of the conventional cell. Valleys with a barrier of under 15 meV between them count as one. Where two bands cross, the interpolation can make the crossing look like a valley.", "The sums count the calculated bands' states within 1.2 eV of the band edges, with BoltzTraP2's limit on the Fermi function's argument (fd._FD_XMAX) set to 60. For the second set, our script finds the mean squared velocity at each energy in bins of 0.005 meV, on up to eight randomly shifted k-meshes.", "BoltzTraP2 interpolated the bands from 2,503 k-points that symmetry leaves distinct, and misses further points near the edges by about 1 meV. The crystal's lattice planes lie up to 8.4 Å apart, so each k-point near a band edge was put on a line of 16 across the zone, at right angles to those planes. As a check, the sums were repeated with lines of half as many, and with a Fourier series that is smoother from one line to the next, and on a coarser mesh of the interpolated bands, each time with other random shifts. That changes the given tables of Seebeck coefficients and conductivities by 1% or less, with a coefficient's size taken as at least 86 μV/K and at most 500.", "If the real crystal has a gap, even HSE06 may leave it too narrow or closed, since the structure was relaxed without one, which can move the bonds that set it.", "The undoped crystal's own electrons and holes change the coefficient by 10 μV/K or more up to 10²⁰ per cm³ at 300 K, up to 10²⁰ at 600 K and up to 10²¹ at 900 K, and the second set's often at heavier doping and lower temperature too. Those values, of which some even have their sign reversed, hang on the overlap, and on giving electrons and holes the same relaxation time.", "The undoped values hang on the overlap, and the coefficient above all on the assumption that electrons and holes have the same relaxation time.", "The highest power factor is sought among the dopings of 10¹⁷ to 10²¹ per cm³ that give the coefficient the carriers' own sign, and leave the Fermi level within 0.5 eV of the overlap. At 300, 600 and 900 K it is still rising at one of those limits. At 300, 600 and 900 K its coefficient is under 100 μV/K in size, so the carriers' own conduction of heat would leave a poor thermoelectric."]}, "run_times": {"this_property": ["r²SCAN+SOC single point with band energies, 26 runs (7 atoms, 392 k-points): from 14 s (bands at 5 k-points) to 75 s (bands at 130 k-points) on 16 vCPUs, summing to 20 min.", "Gaussian-process model of a hybrid's correction to the bands, 4 runs: 2 s each on 4 vCPUs, summing to 8 s.", "HSE06+SOC single point with band energies, 3 runs (7 atoms, 25 k-points, light settings): from 4.2 min (bands at 12 k-points) to 7.6 min (bands at 18 k-points) on 16 vCPUs (AMD EPYC), summing to 17 min.", "BoltzTraP2, band interpolation and Boltzmann transport, 4 runs (7 atoms, 8 bands): from 73 s to 2.5 min (both of those: 2,503 irreducible k-points) on 4 vCPUs (Intel Xeon), summing to 8.0 min.", "BoltzTraP2, band interpolation and search for valleys (7 atoms, 8 bands, 696 irreducible k-points): 27 s on 4 vCPUs (Intel Xeon).", "Together these used 10 vCPU-hours."]}}